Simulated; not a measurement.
{"property": "hyperfine couplings of a paramagnetic defect, as ESR and ENDOR would see them", "host": "α-quartz SiO₂", "formula": "SiO2", "defect": "Al on a site of Si next to Sn on a site of Si", "symbol": "Al_Si–Sn_Si", "charge": 1, "spin_S": "1", "method": "Every coupling is calculated by DFT, and not measured, in the plane-wave PAW program VASP 6.6.1 (a patched build), with the tensors as in Szász, Hornos, Marsman and Gali (Phys. Rev. B 88, 075202). Each is under its method's name: the screened hybrid HSE06; DD-PBE0, an unscreened hybrid with a share of 1/ε∞ = 0.417 of exact exchange (with ε∞ from r²SCAN in our DFT code); the meta-GGA r²SCAN; or the GGA PBEsol. With less exact exchange a trapped carrier tends to spread further. The cell has 144 sites, on r²SCAN's lattice from our DFT code, with the Γ point alone, a cutoff of 400 eV and the PAW files Al_GW, O, Si_GW and Sn_d_GW. The starting structure and the spin came from an earlier search over sites, shapes and spins, in r²SCAN and HSE06 in our DFT code. HSE06 relaxed it at that spin, aiming at forces under 0.05 eV/Å. Each method was then made self-consistent at that one structure and spin, from HSE06's orbitals. The contact term includes VASP's perturbative term for the core's polarisation at O, which VASP finds with a GGA's potential in every method. It leaves out the frozen core's polarisation at Al, Si and Sn. No zero-field splitting is given, since this method can't give one for spins on heavier atoms or on separate anions. The calculation is scalar-relativistic, with no spin–orbit coupling, and so has no g shift and no orbital term. It has no vibrations either. Nuclear spins, moments and abundances are from EasySpin's table, after Stone (IAEA INDC(NDS)-0658 and 0650).", "lab_check": "For nuclei other than transition-metal guests' own, the method passed its check against 73 measured couplings of 45 centres: HSE06's median error in a coupling's size was 7%, with 65 within 30%. DD-PBE0's was 7%, r²SCAN's 10% and PBEsol's 19%. HSE06's median error in 16 measured quadrupole couplings' sizes was 8%, and 58 of 71 centres had the point group of their source's model. Signs weren't checked, and many of the measured values were read from abstracts or from others' tables. Another 8 measured centres have no finished calculation.", "known_error": "In tests in HSE06 on a few centres, the largest coupling of the atom with the most spin changed by up to 7% in a cell twice as large (5 centres, in SiC, AlN, Si₃N₄ and HfO₂), by up to 3% with a higher cutoff and finer grids (9 centres), and by under 1% when relaxed further (10). In the first two of those tests, weaker couplings changed by up to 11% and 6%. All of those were at the Γ point. For five more centres in smaller cells of InGaZnO₄, In₂O₃ and ZnO, three of them at a mean-value point, the higher cutoff and finer grids changed none by over 4%. In narrower gaps the spin reaches further, and the errors are larger: for Se⁺ in Si, in PBEsol, 512 sites on a mesh changed the nearest Si's coupling by about 20%, and a weaker one by over a factor of two. Each PAW file was tested on a few small radicals or free ions, against all-electron X2C in PySCF in the same functional, with the coupling's operator by our own code. Each isotope below has VASP's error in a for the worst test with s-like spin, and for the worst with pure p or d spin, whose a comes from polarisation alone, where there was such a test. Those errors are percentages of the all-electron HSE06 value, and a positive one lies on the side away from zero. With p or d spin, much of r²SCAN's and PBEsol's difference from HSE06 in a is this error in the core's treatment, so b and the atoms' spins compare the functionals more fairly. The field gradients weren't tested in that way. Quadrupole couplings of B, Zn, Ga, Ge and In may be somewhat off. Searching 61 defects again, with three times the random moves, found a lower state at 7 of their 183 stable charges (4%).", "definitions": "Couplings are for H = S·A·I, with the state's whole spin S, and include the sign of the isotope's magnetic moment. The isotropic part a is the contact term. The axial part b is half of the dipolar principal value of largest size, so an axial tensor has a + 2b along its axis and a − b across it. At g = 2, 28.0 MHz splits a line by 1 mT. Vzz is the electric field gradient's principal value of largest size, and η is |Vxx − Vyy|/|Vzz|. In the methods other than HSE06, b and Vzz are from the principal values whose axes lie nearest to HSE06's. An atom's spin is the net spin, in electrons, of all the space that is nearer to it than to any other atom, so a vacancy's is shared among its neighbours. The parts by angular momentum are those within its PAW sphere, which misses much of a diffuse orbital and can take in some of a neighbour's. Places are in Å from the defect's middle. They and the axes are in the Cartesian frame of the primitive cell below. A small v is a vacancy.", "notes": ["DD-PBE0 gathers the spin more tightly, and has a force of 1.3 eV/Å at this structure. In a host that screens so weakly HSE06 can still spread a hole too far.", "The quadrupole coupling of Al may be somewhat too small, through its PAW file."], "structure_in_HSE06": {"in_words": "One Al lies on a 4-fold site of Si, with 4 O at 1.67 to 1.81 Å. One Sn lies 0.38 Å from a 4-fold site of Si, with 4 O at 1.87 to 2.05 Å. Those two atoms are 3.49 Å apart.", "atoms_as_element_x_y_z_spin": ["Al 0.90 1.10 -1.02 -0.02", "Sn -0.90 -1.10 1.02 -0.01", "O -0.15 1.46 -2.26 0.09", "O 1.12 2.07 0.32 0.10", "O 2.53 0.73 -1.68 0.73", "O 0.39 -0.55 -0.47 0.89", "O -1.98 -2.35 0.14 0.00", "O -1.82 0.47 1.50 0.00", "O 0.50 -1.56 2.21 0.02"]}, "spin_on_all_atoms_by_element": {"HSE06": {"Al": -0.02, "O": 2.04, "Si": -0.02, "Sn": -0.01}, "DD-PBE0": {"Al": -0.01, "O": 2.04, "Si": -0.01, "Sn": -0.01}, "r²SCAN": {"Al": -0.02, "O": 2.06, "Si": -0.03, "Sn": -0.01}, "PBEsol": {"Al": -0.01, "O": 2.04, "Si": -0.02, "Sn": -0.01}}, "isotopes": {"¹¹⁹Sn": {"I": "1/2", "γ/2π_MHz/T": -15.966, "natural_abundance_percent": 8.59, "tests_on_radicals": {"with s-like spin": {"all_electron_a_in_HSE06_MHz": -4108, "VASP's_error_percent": {"HSE06": -2, "r²SCAN": -3, "PBEsol": 4}}, "with pure p spin": {"all_electron_a_in_HSE06_MHz": -1134, "VASP's_error_percent": {"HSE06": -9, "r²SCAN": -22, "PBEsol": 8}}, "VASP's_error_in_b_in_HSE06_percent": 0}}, "²⁷Al": {"I": "5/2", "γ/2π_MHz/T": 11.103, "Q_barn": 0.1466, "natural_abundance_percent": 100.0, "tests_on_radicals": {"with s-like spin": {"all_electron_a_in_HSE06_MHz": 640, "VASP's_error_percent": {"HSE06": -1, "r²SCAN": -5, "PBEsol": 0}}, "with pure p spin": {"all_electron_a_in_HSE06_MHz": -118, "VASP's_error_percent": {"HSE06": 4, "r²SCAN": 11, "PBEsol": -4}}, "VASP's_error_in_b_in_HSE06_percent": 0}}, "¹⁷O": {"I": "5/2", "γ/2π_MHz/T": -5.774, "Q_barn": -0.0256, "natural_abundance_percent": 0.038, "tests_on_radicals": {"with s-like spin": {"all_electron_a_in_HSE06_MHz": -275, "VASP's_error_percent": {"HSE06": 3, "r²SCAN": 15, "PBEsol": 6}}, "with pure p spin": {"all_electron_a_in_HSE06_MHz": -58.8, "VASP's_error_percent": {"HSE06": 5, "r²SCAN": 69, "PBEsol": 19}}, "VASP's_error_in_b_in_HSE06_percent": 2}}, "²⁹Si": {"I": "1/2", "γ/2π_MHz/T": -8.465, "natural_abundance_percent": 4.6832, "tests_on_radicals": {"with s-like spin": {"all_electron_a_in_HSE06_MHz": -416, "VASP's_error_percent": {"HSE06": 1, "r²SCAN": -5, "PBEsol": 2}}, "with pure p spin": {"all_electron_a_in_HSE06_MHz": -145, "VASP's_error_percent": {"HSE06": 3, "r²SCAN": -15, "PBEsol": 8}}, "VASP's_error_in_b_in_HSE06_percent": -1}}}, "about_the_shells": "No symmetry was imposed on the runs. The approximate point group has those of the crystal's operations that keep the nearby atoms within 0.07 Å (0.2 Å in a flexible network, if its bonds match), and the main spins and their couplings within 15%, in HSE06 or on a mesh if one was run. Spins and tensors are averaged over it, since the supercell and its k-point often have less symmetry than the defect. Where they split like nuclei by more than that, the group found is too low. A shell is the nuclei of one element that lie about as far from the defect's middle and whose principal values match within about 5% of the largest, by symmetry or by chance. Its values are their mean, and its place, neighbours and axis are those of one of them. Only the defect's own atoms, those with the most spin and the most strongly coupled are given, and none that lies nearly as close to the defect's image in the next cell. The values are for one frozen structure, whose spin can be gathered on fewer atoms than ESR finds. A real centre that hops or tunnels between like distortions shows their average, and one on another of the host's sites may differ.", "approximate_point_group": "C1", "shells": [{"nucleus": "¹¹⁹Sn", "count": 1, "role": "the defect's own", "place_Å": "-0.90 -1.10 1.02", "from_the_nearest_atom_with_the_most_spin_Å": 2.05, "neighbours": "4 O at 1.87 to 2.05 Å", "spin_on_each_atom": {"HSE06": -0.007, "DD-PBE0": -0.006, "r²SCAN": -0.008, "PBEsol": -0.006}, "spin_in_its_sphere_in_HSE06": {"s": -0.004, "p": -0.01, "f": 0.004}, "isotropic_a_MHz": {"HSE06": 82.8, "DD-PBE0": 76.3, "r²SCAN": 95.7, "PBEsol": 104}, "axial_b_MHz": {"HSE06": 4.54, "DD-PBE0": 5.27, "r²SCAN": 4.35, "PBEsol": 3.09}, "principal_values_in_HSE06_MHz": [91.9, 79.4, 77.1], "axis_of_b_in_HSE06": "-0.61 -0.27 0.74"}, {"nucleus": "²⁷Al", "count": 1, "role": "the defect's own", "place_Å": "0.90 1.10 -1.02", "from_the_nearest_atom_with_the_most_spin_Å": 1.81, "neighbours": "4 O at 1.67 to 1.81 Å", "spin_on_each_atom": {"HSE06": -0.019, "DD-PBE0": -0.015, "r²SCAN": -0.021, "PBEsol": -0.014}, "spin_in_its_sphere_in_HSE06": {"s": -0.007, "p": -0.014, "d": -0.003}, "isotropic_a_MHz": {"HSE06": -28.0, "DD-PBE0": -28.8, "r²SCAN": -26.4, "PBEsol": -19.5}, "axial_b_MHz": {"HSE06": -0.76, "DD-PBE0": -0.79, "r²SCAN": -0.49, "PBEsol": -0.19}, "principal_values_in_HSE06_MHz": [-29.5, -27.4, -27.0], "axis_of_b_in_HSE06": "0.59 0.27 0.76", "quadrupole_coupling_eQVzz/h_MHz": {"HSE06": -15.8, "DD-PBE0": -17.1, "r²SCAN": -13.8, "PBEsol": -12.9}, "η_in_HSE06": 0.42}, {"nucleus": "¹⁷O", "count": 1, "role": "the one with the most spin in HSE06", "place_Å": "0.39 -0.55 -0.47", "neighbours": "1 Al at 1.81 Å and 1 Sn at 2.05 Å", "spin_on_each_atom": {"HSE06": 0.889, "DD-PBE0": 0.95, "r²SCAN": 0.78, "PBEsol": 0.609}, "spin_in_its_sphere_in_HSE06": {"s": 0.012, "p": 0.7}, "isotropic_a_MHz": {"HSE06": -23.3, "DD-PBE0": -30.3, "r²SCAN": -43.8, "PBEsol": -9.9}, "core's_part_of_a_in_HSE06_MHz": 55.2, "axial_b_MHz": {"HSE06": -64.9, "DD-PBE0": -68.5, "r²SCAN": -57.5, "PBEsol": -42.7}, "principal_values_in_HSE06_MHz": [-153, 43.0, 40.2], "axis_of_b_in_HSE06": "0.70 -0.05 0.71", "quadrupole_coupling_eQVzz/h_MHz": {"HSE06": -14.1, "DD-PBE0": -15.2, "r²SCAN": -11.9, "PBEsol": -7.64}, "η_in_HSE06": 0.48}, {"nucleus": "¹⁷O", "count": 1, "place_Å": "2.53 0.73 -1.68", "from_the_nearest_atom_with_the_most_spin_Å": 2.76, "neighbours": "1 Si at 1.68 Å and 1 Al at 1.79 Å", "spin_on_each_atom": {"HSE06": 0.727, "DD-PBE0": 0.866, "r²SCAN": 0.554, "PBEsol": 0.454}, "spin_in_its_sphere_in_HSE06": {"s": 0.011, "p": 0.59}, "isotropic_a_MHz": {"HSE06": -21.6, "DD-PBE0": -30.2, "r²SCAN": -31.7, "PBEsol": -7.96}, "core's_part_of_a_in_HSE06_MHz": 46.8, "axial_b_MHz": {"HSE06": -55.7, "DD-PBE0": -65.4, "r²SCAN": -42.6, "PBEsol": -33.4}, "principal_values_in_HSE06_MHz": [-133, 34.5, 33.8], "axis_of_b_in_HSE06": "0.36 0.62 0.69", "quadrupole_coupling_eQVzz/h_MHz": {"HSE06": -11.8, "DD-PBE0": -14.5, "r²SCAN": -8.08, "PBEsol": -5.67}, "η_in_HSE06": 0.57}, {"nucleus": "¹⁷O", "count": 1, "place_Å": "3.49 0.21 -3.95", "from_the_nearest_atom_with_the_most_spin_Å": 4.72, "neighbours": "2 Si at 1.59 to 1.64 Å", "spin_on_each_atom": {"HSE06": 0.085, "DD-PBE0": 0.052, "r²SCAN": 0.095, "PBEsol": 0.093}, "spin_in_its_sphere_in_HSE06": {"s": 0.002, "p": 0.078}, "isotropic_a_MHz": {"HSE06": -6.68, "DD-PBE0": -7.36, "r²SCAN": -7.92, "PBEsol": -3.81}, "core's_part_of_a_in_HSE06_MHz": 6.34, "axial_b_MHz": {"HSE06": -7.78, "DD-PBE0": -5.19, "r²SCAN": -8.3, "PBEsol": -7.61}, "principal_values_in_HSE06_MHz": [-22.2, 1.16, 1.04], "axis_of_b_in_HSE06": "-0.61 -0.36 0.71", "quadrupole_coupling_eQVzz/h_MHz": {"HSE06": -4.71, "DD-PBE0": -5.15, "r²SCAN": -4.28, "PBEsol": -4.27}, "η_in_HSE06": 0.45}, {"nucleus": "¹⁷O", "count": 1, "place_Å": "1.12 2.07 0.32", "from_the_nearest_atom_with_the_most_spin_Å": 2.83, "neighbours": "1 Si at 1.61 Å and 1 Al at 1.67 Å", "spin_on_each_atom": {"HSE06": 0.105, "DD-PBE0": 0.051, "r²SCAN": 0.144, "PBEsol": 0.162}, "spin_in_its_sphere_in_HSE06": {"s": 0.002, "p": 0.093}, "isotropic_a_MHz": {"HSE06": -3.48, "DD-PBE0": -2.83, "r²SCAN": -7.92, "PBEsol": -3.39}, "core's_part_of_a_in_HSE06_MHz": 7.58, "axial_b_MHz": {"HSE06": -7.23, "DD-PBE0": -3.83, "r²SCAN": -8.46, "PBEsol": -7.18}, "principal_values_in_HSE06_MHz": [-17.9, 5.59, 1.91], "axis_of_b_in_HSE06": "0.86 -0.36 -0.37", "quadrupole_coupling_eQVzz/h_MHz": {"HSE06": -3.11, "DD-PBE0": -3.66, "r²SCAN": -2.52, "PBEsol": -2.4}, "η_in_HSE06": 0.85}, {"nucleus": "²⁹Si", "count": 1, "place_Å": "3.52 1.39 -2.87", "from_the_nearest_atom_with_the_most_spin_Å": 4.39, "neighbours": "4 O at 1.59 to 1.68 Å", "spin_on_each_atom": {"HSE06": -0.015, "DD-PBE0": -0.013, "r²SCAN": -0.014, "PBEsol": -0.008}, "spin_in_its_sphere_in_HSE06": {"s": -0.003, "p": -0.01, "d": -0.005}, "isotropic_a_MHz": {"HSE06": 14.1, "DD-PBE0": 15.1, "r²SCAN": 13.0, "PBEsol": 10.4}, "axial_b_MHz": {"HSE06": -0.37, "DD-PBE0": -0.43, "r²SCAN": -0.23, "PBEsol": -0.24}, "principal_values_in_HSE06_MHz": [14.8, 14.1, 13.4]}, {"nucleus": "¹⁷O", "count": 1, "place_Å": "-0.15 1.46 -2.26", "from_the_nearest_atom_with_the_most_spin_Å": 2.74, "neighbours": "1 Si at 1.60 Å and 1 Al at 1.67 Å", "spin_on_each_atom": {"HSE06": 0.094, "DD-PBE0": 0.048, "r²SCAN": 0.144, "PBEsol": 0.167}, "spin_in_its_sphere_in_HSE06": {"s": 0.002, "p": 0.085}, "isotropic_a_MHz": {"HSE06": -2.81, "DD-PBE0": -2.63, "r²SCAN": -6.98, "PBEsol": -2.37}, "core's_part_of_a_in_HSE06_MHz": 6.96, "axial_b_MHz": {"HSE06": -5.58, "DD-PBE0": -3.26, "r²SCAN": -7.81, "PBEsol": -9.22}, "principal_values_in_HSE06_MHz": [-14.0, 5.54, 0.0], "axis_of_b_in_HSE06": "-0.02 0.95 -0.30", "quadrupole_coupling_eQVzz/h_MHz": {"HSE06": -3.17, "DD-PBE0": -3.71, "r²SCAN": -2.44, "PBEsol": -2.36}, "η_in_HSE06": 0.61}], "agreement_between_methods": {"about": "Each is against HSE06. The overlap is 1 − Σ|s − s′|/Σ(|s| + |s′|) over all atoms, and is 1 where their spins are the same. The counts and the mean are over the shells above that have a principal value of 5 MHz or more in HSE06, and the mean is of the changes' sizes, in the principal value whose axis lies nearest to that of HSE06's largest.", "DD-PBE0": {"overlap_of_the_atoms'_spins": 0.9, "shells_with_the_same_sign_of_a": "8 of 8", "same_strongest_shell": true, "mean_change_in_the_largest_principal_value_percent": 18}, "r²SCAN": {"overlap_of_the_atoms'_spins": 0.86, "shells_with_the_same_sign_of_a": "8 of 8", "same_strongest_shell": true, "mean_change_in_the_largest_principal_value_percent": 20}, "PBEsol": {"overlap_of_the_atoms'_spins": 0.73, "shells_with_the_same_sign_of_a": "8 of 8", "same_strongest_shell": false, "mean_change_in_the_largest_principal_value_percent": 28}}, "host_crystal": {"space_group": "P3_221", "primitive_cell_Å": ["4.9192 0.0000 0.0000", "-2.4596 4.2602 0.0000", "0.0000 0.0000 5.4160"], "supercell_matrix": [[-2, 1, 0], [-2, -3, 0], [2, 1, 2]], "nearest_image_Å": 13}, "run_times": ["a rough start in PBEsol or PBEsol+U, an HSE06 relaxation, and the couplings in HSE06 and then in the three other methods, in VASP (144 atoms): 4,339 s on 16 vCPUs (Intel Xeon)."]}